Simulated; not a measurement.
{"formula": "YAu11Ga", "space_group": "C2/m", "property": "plasma frequency and Fermi velocity", "method": {"name": "r²SCAN", "program": "The DFT code and BoltzTraP2 26.3.1", "known_error": "In our tests on 28 metals, its plasma frequencies missed the measured ones by 13% in the median and were mostly too high, most of all in the magnets Fe and FeSn, at 1.7 and 2.6 times the measured."}, "notes": ["BoltzTraP2 interpolated the bands from 15119 irreducible k-points. The sums over the Fermi surface are at 300 K, without spin–orbit coupling. The plasma frequency is Drude's, unscreened. All electrons are taken to have one mean free path λ, which isn't calculated. Correlations that make electrons heavier are left out."], "structure": {"cell": {"a": 5.445, "b": 13.612, "c": 6.939, "beta": 108.8}, "sites": [["Y", "2a", 0, 0, 0], ["Au", "2c", 0, 0, 0.5], ["Au", "4e", 0.25, 0.25, 0], ["Au", "8j", 0.0722, 0.3969, 0.2151], ["Au", "8j", 0.1462, 0.1724, 0.3493], ["Ga", "2d", 0, 0.5, 0.5]], "relaxed_in": "r²SCAN", "starting_structure": "a calculated one from the Alexandria database"}, "values": {"plasma_frequency_eV": 4.93, "rms_fermi_velocity_1e5_m_per_s": 7.4, "resistivity_times_mean_free_path_1e-16_ohm_m2": 15.9, "lowest_plasma_frequency_eV": 4.22, "highest_plasma_frequency_eV": 5.58, "resistivity_times_mean_free_path_along_best_axis_1e-16_ohm_m2": 13.3, "resistivity_times_mean_free_path_along_worst_axis_1e-16_ohm_m2": 20.2}, "ground_state": {"method": "r²SCAN", "program": "dft", "energy_above_hull_meV_per_atom": 59, "magnetic_order": "none"}, "notes_on_the_results": {"notes": ["The plasma frequency is 5.58 eV at 10° from [10−1], 4.91 along b and 4.22 at 20° from the normal to the bc plane, with a root mean square of 4.93. On their own k-mesh, these sums have 0.32 states per eV and atom at the Fermi level.", "The resistivity times λ is 13.3 × 10⁻¹⁶ Ω m² at 8° from [10−1], 15.6 along b and 20.2 at 22° from [101], with a harmonic mean of 15.9."]}, "run_times": {"this_property": ["r²SCAN single point with band energies, 37 runs (13 atoms, 240 k-points): from 27 s (bands at 114 k-points) to 2.3 min (bands at 795 k-points) on 16 vCPUs (Intel Xeon), summing to 36 min.", "BoltzTraP2, band interpolation and Boltzmann transport, 4 runs (13 atoms, 6 bands): from 10 s (745 irreducible k-points) to 32 s (1,845 irreducible k-points) on 4 vCPUs (Intel Xeon), summing to 65 s.", "BoltzTraP2, band interpolation and Boltzmann transport, 2 runs (13 atoms, 6 bands): 67 s (5,392 irreducible k-points) and 14 min (15,119 irreducible k-points) on 32 vCPUs.", "Together these used 18 vCPU-hours."]}}